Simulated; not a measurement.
{"film": "porous organosilicate glass (SiCOH) with two methyl groups to three Si", "gas": "H₂", "bond": "Si–CH₃", "reaction": "Si–CH₃ + H₂ → Si–H + CH₄", "method": "Plane-wave PAW DFT in VASP 6.6.1, at Γ, in fixed periodic cells with one molecule and no spin. The learned potential PET-MAD, with D3(BJ), proposed paths from each bond's roomiest sides, chose the bonds that DFT repeats, and chose the optimiser's steps. r²SCAN+rVV10 converged every minimum and saddle on its own forces at 400 eV, and relaxed down both sides of each saddle. Vibrations, and the energies that an outcome or a doubt quotes, are also at those settings. The other energies are single points at those structures, at 600 eV and with harder PAW datasets for most non-metals, in r²SCAN+rVV10, r²SCAN, rev-vdW-DF2 and PBE0-D3(BJ), of which the last three may prefer other structures. The top and the products were also tried as a triplet and with opposed spins, in r²SCAN+rVV10.", "cells": "The film is modelled by 5 periodic cells, with no surface, which were chosen from 12 for a low energy and a wide gap. Each was built from chosen groups, with no dangling bond, by Wooten, Winer and Weaire's bond switching on our own rough springs, at a chosen 1.12 g/cm³ and around a pore about 1 nm wide, so its chemistry is assumed, and a deposited film has more defects. The learned potential PET-MAD-S 1.6 then relaxed each, with or without a brief anneal, and kept whichever of 50 or more local disturbances lowered it, and r²SCAN+rVV10 relaxed it to zero stress. This record uses 3 of them, with their atoms relaxed again in VASP.", "atoms_in_a_cell": {"Si": 27, "C": 18, "O": 45, "H": 54}, "check_against_measurements": "These reactions missed our check against the literature, which is thin, and covers only H₂O and H₂ at Si–O, Ge–O, Si–Si and Si–N. With zero-point energies, r²SCAN+rVV10's lowest energies of reaction were 0.5 to 1.6 eV under four measured enthalpies, in silica, a sodium silicate and amorphous silicon, with one sign right. That mean error of 1.1 eV, or 530% of their size, misses both our first mark of 35% and the looser 0.3 eV that replaced it. Looking afterwards, we found each measured value between our lowest and typical ones, so these quickly made cells' most strained bonds are probably weaker than those that such measurements see. Only two of three measured orders were right, as H₂ came out harder to free from silicon than from its nitride. Two barriers met their mark of 25% on average, which says little: H₂'s release from silicon was 36% too high, and SiO₂'s typical barrier for H₂O matched a value that a model only extrapolates from the growth of cracks.", "known_errors": "In 14 such reactions of small molecules, all four functionals put the top too low against CCSD(T), by 0.16 to 0.23 eV on average (12 to 18%). So their agreement doesn't bound the error, and a rate may be 10³ to 10⁴ times too high at 25 °C, though tunnelling would raise the true one. Their energies of reaction were 0.03 to 0.05 eV off (4 to 8%). At 26 bonds in films, none of them a sulphide or selenide, our second DFT code agreed in r²SCAN+rVV10 to about 0.01 eV (1 to 2%). So did a 2×2×2 mesh, but for In₂O₃ and silicon's Si–Si, where it was 0.05 to 0.08 eV higher (3 to 13%). The search can miss the molecule's lowest pose near a bond, which leaves a barrier too low. The rest is by the learned potential. In a cell twice as wide, tops moved by 0.05 eV on average (3%) and products by 0.08 eV (13%), mostly down. The choice of random bonds leaves a typical value unsure by about 0.2 eV (11% of a top, and 27% of an energy of reaction), and a lowest value depends on these cells' few most strained bonds. In eight cases of silicon's compounds with no metal, a search with twice the effort moved no lowest or median top or energy of reaction by over 0.07 eV (7% of their mean size).", "definitions": "The molecule H–Y splits across one of the film's bonds M–X, to give M–Y and X–H. Here M is Si, X is C, and Y is the molecule's other H. Energies over the free gas include the strain of making room in a cell of fixed volume, which a surface would spare, and which can outweigh the bonds' own energies in a dense film or for a large molecule. The molecule reacts alone, inside the film. A second molecule, a surface, a charge or a radical can lower the barrier greatly. Other reactions, as where H goes to an atom that isn't bonded to M, weren't searched, and may be easier or end lower. These products too may lie lower once they have moved further apart. The top is the path's highest saddle, and the barrier counts from the lowest minimum found before it, which is usually the intact molecule near the bond or bound to M. Its way through the film to that minimum isn't included, and may be the slower step. The potential also proposed other forms of the molecule and of the products near the path's two ends, and the ways between those and the path weren't followed. The energy of reaction is that of the products' lowest form found, with the molecule that leaves taken to the gas. Where the film relaxed lower once the gas was taken away, energies count from that. Rates are for one bond, by harmonic transition-state theory, with no tunnelling or back reaction. Only the molecule, M, X and X's own H vibrate, none more softly than 60 cm⁻¹. A prefactor goes with the barrier as given, and so holds the zero-point term. The rate at 1 bar is the rate once there times the chance that a molecule is there, in equilibrium with an ideal gas, and free energies have each gas at 1 bar. The film needn't last at these temperatures.", "search": "The cells have 54 such bonds. The potential searched 24 at random, and 24 more whose tops or products were their cell's lowest in a quicker look at the rest. At the random ones it found a saddle at 24. Those counts aren't DFT's.", "summary_eV": {"the lowest top over the free gas": {"r²SCAN+rVV10": 2.9, "r²SCAN": 2.96, "rev-vdW-DF2": 2.87, "PBE0-D3(BJ)": 2.92}, "the barrier at the bond with the lowest top": {"r²SCAN+rVV10": 2.96, "r²SCAN": 2.97, "rev-vdW-DF2": 2.95, "PBE0-D3(BJ)": 3.01}, "the lowest energy of reaction": {"r²SCAN+rVV10": -0.07, "r²SCAN": -0.23, "rev-vdW-DF2": -0.11, "PBE0-D3(BJ)": -0.12}, "a typical top over the free gas": {"r²SCAN+rVV10": 2.96, "r²SCAN": 3.03, "rev-vdW-DF2": 2.95, "PBE0-D3(BJ)": 2.99, "note": "It's over 3 bonds."}, "a typical barrier": {"r²SCAN+rVV10": 3.03, "r²SCAN": 3.04, "rev-vdW-DF2": 3.03, "PBE0-D3(BJ)": 3.08, "note": "It's over 3 bonds."}, "a typical energy of reaction": {"r²SCAN+rVV10": -0.02, "r²SCAN": -0.13, "rev-vdW-DF2": 0.0, "PBE0-D3(BJ)": -0.04, "note": "It's over 3 bonds."}}, "methods_agree_on": {"the sign of the lowest energy of reaction": true, "the sign of a typical energy of reaction": true, "the order of the bonds' tops": true, "the order of their energies of reaction": true}, "bonds": [{"cell": 2, "atoms_M_and_X": [10, 36], "chosen_for": "a low top", "outcome": "The path has one saddle.", "over_the_free_gas_and_the_bare_film_eV": {"before the top": {"r²SCAN+rVV10": -0.07, "r²SCAN": -0.01, "rev-vdW-DF2": -0.08, "PBE0-D3(BJ)": -0.09}, "top": {"r²SCAN+rVV10": 2.9, "r²SCAN": 2.96, "rev-vdW-DF2": 2.87, "PBE0-D3(BJ)": 2.92}, "products": {"r²SCAN+rVV10": -0.02, "r²SCAN": -0.16, "rev-vdW-DF2": -0.02, "PBE0-D3(BJ)": -0.04}}, "barrier_eV": {"r²SCAN+rVV10": 2.96, "r²SCAN": 2.97, "rev-vdW-DF2": 2.95, "PBE0-D3(BJ)": 3.01}, "r²SCAN+rVV10": {"zero-point_energies_to_add_eV": {"before the top": 0.03, "top": 0.14, "products": 0.18}, "top's_imaginary_wavenumber_with_the_rest_of_the_film_held_per_cm": 1253, "bare_film": {"M's_neighbours_Å": "O 1.62, O 1.63, O 1.63, C 1.84", "X's_neighbours_Å": "H 1.09, H 1.09, H 1.10, Si 1.84", "angles_at_X_from_M_degrees": [109, 111, 112], "distances_Å": {"M–X": 1.84}, "Bader_charges": {"M": 3.15, "X": -0.78}, "gap_at_Γ_eV": {"r²SCAN+rVV10": 6.22, "PBE0-D3(BJ)": 7.7}}, "before the top": {"distances_Å": {"M–X": 1.84, "M–Y": 4.49, "Y–H": 0.74, "X–H": 3.56}, "Bader_charges": {"M": 3.15, "X": -0.8, "Y": -0.01, "H": 0.01}, "Y's_neighbours_Å": "H 0.74", "gap_at_Γ_eV": {"r²SCAN+rVV10": 6.26, "PBE0-D3(BJ)": 7.74}}, "top": {"distances_Å": {"M–X": 2.17, "M–Y": 1.67, "Y–H": 1.13, "X–H": 1.36}, "Bader_charges": {"M": 3.19, "X": -0.52, "Y": -0.52, "H": 0.12}, "other_bonds_changed": {"made": {"Si(M)–H(H)": 1}}, "gap_at_Γ_eV": {"r²SCAN+rVV10": 4.9, "PBE0-D3(BJ)": 6.16}}, "products": {"distances_Å": {"M–Y": 1.47}, "Bader_charges": {"M": 3.13, "Y": -0.67}, "Y's_neighbours_Å": "Si 1.47", "gap_at_Γ_eV": {"r²SCAN+rVV10": 6.29, "PBE0-D3(BJ)": 7.75}}, "atoms_about_M_at_the_top_Å": "Si(M) 0.00 0.00 0.00; H(H) 1.56 0.36 -0.21; O -0.41 -0.90 -1.30; O -0.15 -0.55 1.53; O -1.25 1.09 -0.01; H(Y) 1.49 -0.75 -0.07; C(X) 1.31 1.70 -0.31; H 1.06 2.23 0.61; H 0.83 2.13 -1.18; H 2.40 1.75 -0.43; O 2.21 -0.11 2.61; H 2.49 -0.92 -2.23; H 2.40 0.78 -2.76; H 2.29 -3.14 0.65", "rates": {"25 °C": {"log10_prefactor_per_s": 9.0, "log10_rate_once_there_per_s": -41.1, "log10_rate_at_1_bar_per_s": -43.7, "its_range_over_the_methods": [-44.8, -43.3], "free_energy_of_reaction_eV": 0.05}, "400 °C": {"log10_prefactor_per_s": 9.1, "log10_rate_once_there_per_s": -13.1, "log10_rate_at_1_bar_per_s": -15.8, "its_range_over_the_methods": [-16.3, -15.6], "free_energy_of_reaction_eV": -0.01}, "900 °C": {"log10_prefactor_per_s": 8.9, "log10_rate_once_there_per_s": -3.8, "log10_rate_at_1_bar_per_s": -6.3, "its_range_over_the_methods": [-6.6, -6.2], "free_energy_of_reaction_eV": -0.01}}}}, {"cell": 2, "atoms_M_and_X": [11, 35], "chosen_for": "being typical", "outcome": "The path has one saddle. The barrier counts from another minimum of the molecule's, which lies 0.09 eV under the path's start.", "over_the_free_gas_and_the_bare_film_eV": {"before the top": {"r²SCAN+rVV10": -0.04, "r²SCAN": 0.0, "rev-vdW-DF2": -0.06, "PBE0-D3(BJ)": -0.06}, "top": {"r²SCAN+rVV10": 2.92, "r²SCAN": 3.0, "rev-vdW-DF2": 2.92, "PBE0-D3(BJ)": 2.96}, "products": {"r²SCAN+rVV10": -0.03, "r²SCAN": -0.14, "rev-vdW-DF2": 0.0, "PBE0-D3(BJ)": -0.04}}, "barrier_eV": {"r²SCAN+rVV10": 2.96, "r²SCAN": 3.0, "rev-vdW-DF2": 2.98, "PBE0-D3(BJ)": 3.02}, "r²SCAN+rVV10": {"zero-point_energies_to_add_eV": {"before the top": 0.02, "top": 0.13, "products": 0.19}, "top's_imaginary_wavenumber_with_the_rest_of_the_film_held_per_cm": 1264, "bare_film": {"M's_neighbours_Å": "O 1.62, O 1.62, O 1.63, C 1.84", "X's_neighbours_Å": "H 1.09, H 1.10, H 1.10, Si 1.84", "angles_at_X_from_M_degrees": [111, 111, 112], "distances_Å": {"M–X": 1.84}, "Bader_charges": {"M": 3.17, "X": -0.77}, "gap_at_Γ_eV": {"r²SCAN+rVV10": 6.22, "PBE0-D3(BJ)": 7.7}}, "before the top": {"distances_Å": {"M–X": 1.84, "M–Y": 5.47, "Y–H": 0.74, "X–H": 4.26}, "Bader_charges": {"M": 3.17, "X": -0.72, "Y": 0.0, "H": 0.0}, "Y's_neighbours_Å": "H 0.74", "gap_at_Γ_eV": {"r²SCAN+rVV10": 6.25, "PBE0-D3(BJ)": 7.75}}, "top": {"distances_Å": {"M–X": 2.19, "M–Y": 1.69, "Y–H": 1.13, "X–H": 1.36}, "Bader_charges": {"M": 3.2, "X": -0.52, "Y": -0.51, "H": 0.1}, "other_bonds_changed": {"made": {"Si(M)–H(H)": 1}}, "gap_at_Γ_eV": {"r²SCAN+rVV10": 4.97, "PBE0-D3(BJ)": 6.22}}, "products": {"distances_Å": {"M–Y": 1.47}, "Bader_charges": {"M": 3.14, "Y": -0.68}, "Y's_neighbours_Å": "Si 1.47", "gap_at_Γ_eV": {"r²SCAN+rVV10": 6.28, "PBE0-D3(BJ)": 7.73}}, "atoms_about_M_at_the_top_Å": "Si(M) 0.00 0.00 0.00; H(H) 0.51 -0.62 -1.40; O 1.33 0.06 0.92; O -1.31 -0.86 0.42; O -0.59 1.53 0.21; H(Y) 0.59 -1.45 -0.64; C(X) 0.34 0.54 -2.09; H 1.04 1.37 -1.93; H -0.65 0.90 -2.37; H 0.73 -0.07 -2.92; H -1.25 -2.73 -1.35; H 3.20 -1.45 -1.14; H 1.08 -3.11 -2.41", "rates": {"25 °C": {"log10_prefactor_per_s": 8.3, "log10_rate_once_there_per_s": -41.8, "log10_rate_at_1_bar_per_s": -44.0, "its_range_over_the_methods": [-45.3, -43.9], "free_energy_of_reaction_eV": 0.06}, "400 °C": {"log10_prefactor_per_s": 8.4, "log10_rate_once_there_per_s": -13.8, "log10_rate_at_1_bar_per_s": -15.9, "its_range_over_the_methods": [-16.5, -15.9], "free_energy_of_reaction_eV": 0.03}, "900 °C": {"log10_prefactor_per_s": 8.2, "log10_rate_once_there_per_s": -4.5, "log10_rate_at_1_bar_per_s": -6.3, "its_range_over_the_methods": [-6.7, -6.3], "free_energy_of_reaction_eV": 0.04}}}}, {"cell": 2, "atoms_M_and_X": [23, 31], "chosen_for": "a low top", "outcome": "The path has one saddle.", "over_the_free_gas_and_the_bare_film_eV": {"before the top": {"r²SCAN+rVV10": -0.05, "r²SCAN": -0.01, "rev-vdW-DF2": -0.08, "PBE0-D3(BJ)": -0.08}, "top": {"r²SCAN+rVV10": 2.9, "r²SCAN": 2.98, "rev-vdW-DF2": 2.89, "PBE0-D3(BJ)": 2.93}, "products": {"r²SCAN+rVV10": -0.06, "r²SCAN": -0.19, "rev-vdW-DF2": -0.07, "PBE0-D3(BJ)": -0.09}}, "barrier_eV": {"r²SCAN+rVV10": 2.95, "r²SCAN": 2.98, "rev-vdW-DF2": 2.97, "PBE0-D3(BJ)": 3.01}, "r²SCAN+rVV10": {"zero-point_energies_to_add_eV": {"before the top": 0.02, "top": 0.12, "products": 0.19}, "top's_imaginary_wavenumber_with_the_rest_of_the_film_held_per_cm": 1243, "bare_film": {"M's_neighbours_Å": "O 1.62, O 1.62, O 1.63, C 1.84", "X's_neighbours_Å": "H 1.09, H 1.09, H 1.10, Si 1.84", "angles_at_X_from_M_degrees": [110, 111, 111], "distances_Å": {"M–X": 1.84}, "Bader_charges": {"M": 3.15, "X": -0.75}, "gap_at_Γ_eV": {"r²SCAN+rVV10": 6.22, "PBE0-D3(BJ)": 7.7}}, "before the top": {"distances_Å": {"M–X": 1.84, "M–Y": 5.91, "Y–H": 0.74, "X–H": 5.22}, "Bader_charges": {"M": 3.15, "X": -0.76, "Y": 0.0, "H": 0.0}, "Y's_neighbours_Å": "H 0.74", "gap_at_Γ_eV": {"r²SCAN+rVV10": 6.27, "PBE0-D3(BJ)": 7.77}}, "top": {"distances_Å": {"M–X": 2.16, "M–Y": 1.72, "Y–H": 1.14, "X–H": 1.35}, "Bader_charges": {"M": 3.19, "X": -0.52, "Y": -0.52, "H": 0.1}, "other_bonds_changed": {"made": {"Si(M)–H(H)": 1}}, "gap_at_Γ_eV": {"r²SCAN+rVV10": 4.87, "PBE0-D3(BJ)": 6.13}}, "products": {"distances_Å": {"M–Y": 1.47}, "Bader_charges": {"M": 3.12, "Y": -0.67}, "Y's_neighbours_Å": "Si 1.47", "gap_at_Γ_eV": {"r²SCAN+rVV10": 6.29, "PBE0-D3(BJ)": 7.76}}, "atoms_about_M_at_the_top_Å": "Si(M) 0.00 0.00 0.00; O -1.44 -0.45 0.59; H(H) 0.72 0.84 1.18; O 0.05 0.87 -1.38; O 0.57 -1.44 -0.58; H(Y) -0.14 1.50 0.83; C(X) 1.57 -0.17 1.48; H 2.35 -0.53 0.82; H 1.13 -0.97 2.07; H 2.00 0.58 2.16; H -2.65 2.31 1.65; H -0.40 3.92 -0.84; H -0.18 2.47 3.28; H 4.25 -0.06 0.18", "rates": {"25 °C": {"log10_prefactor_per_s": 8.3, "log10_rate_once_there_per_s": -41.6, "log10_rate_at_1_bar_per_s": -43.5, "its_range_over_the_methods": [-44.7, -43.2], "free_energy_of_reaction_eV": 0.02}, "400 °C": {"log10_prefactor_per_s": 8.3, "log10_rate_once_there_per_s": -13.8, "log10_rate_at_1_bar_per_s": -15.6, "its_range_over_the_methods": [-16.1, -15.5], "free_energy_of_reaction_eV": -0.02}, "900 °C": {"log10_prefactor_per_s": 8.1, "log10_rate_once_there_per_s": -4.5, "log10_rate_at_1_bar_per_s": -6.1, "its_range_over_the_methods": [-6.4, -6.0], "free_energy_of_reaction_eV": -0.02}}}}, {"cell": 2, "atoms_M_and_X": [26, 32], "chosen_for": "low products", "outcome": "The path has one saddle.", "over_the_free_gas_and_the_bare_film_eV": {"before the top": {"r²SCAN+rVV10": 0.28, "r²SCAN": 0.34, "rev-vdW-DF2": 0.35, "PBE0-D3(BJ)": 0.27}, "top": {"r²SCAN+rVV10": 2.96, "r²SCAN": 3.05, "rev-vdW-DF2": 3.02, "PBE0-D3(BJ)": 2.99}, "products": {"r²SCAN+rVV10": -0.07, "r²SCAN": -0.23, "rev-vdW-DF2": -0.11, "PBE0-D3(BJ)": -0.12}}, "barrier_eV": {"r²SCAN+rVV10": 2.68, "r²SCAN": 2.71, "rev-vdW-DF2": 2.68, "PBE0-D3(BJ)": 2.72}, "r²SCAN+rVV10": {"zero-point_energies_to_add_eV": {"before the top": 0.12, "top": 0.14, "products": 0.17}, "top's_imaginary_wavenumber_with_the_rest_of_the_film_held_per_cm": 1254, "bare_film": {"M's_neighbours_Å": "O 1.62, O 1.63, O 1.63, C 1.83", "X's_neighbours_Å": "H 1.09, H 1.09, H 1.09, Si 1.83", "angles_at_X_from_M_degrees": [110, 110, 111], "distances_Å": {"M–X": 1.83}, "Bader_charges": {"M": 3.16, "X": -0.78}, "gap_at_Γ_eV": {"r²SCAN+rVV10": 6.22, "PBE0-D3(BJ)": 7.7}}, "before the top": {"distances_Å": {"M–X": 1.83, "M–Y": 3.86, "Y–H": 0.74, "X–H": 4.09}, "Bader_charges": {"M": 3.16, "X": -0.76, "Y": -0.02, "H": 0.02}, "Y's_neighbours_Å": "H 0.74", "gap_at_Γ_eV": {"r²SCAN+rVV10": 6.21, "PBE0-D3(BJ)": 7.67}}, "top": {"distances_Å": {"M–X": 2.13, "M–Y": 1.66, "Y–H": 1.13, "X–H": 1.37}, "Bader_charges": {"M": 3.2, "X": -0.56, "Y": -0.52, "H": 0.12}, "other_bonds_changed": {"made": {"Si(M)–H(H)": 1}}, "gap_at_Γ_eV": {"r²SCAN+rVV10": 4.77, "PBE0-D3(BJ)": 6.01}}, "products": {"distances_Å": {"M–Y": 1.46}, "Bader_charges": {"M": 3.13, "Y": -0.66}, "Y's_neighbours_Å": "Si 1.46", "gap_at_Γ_eV": {"r²SCAN+rVV10": 6.25, "PBE0-D3(BJ)": 7.73}}, "atoms_about_M_at_the_top_Å": "Si(M) 0.00 0.00 0.00; H(H) 1.01 0.74 1.00; O -0.37 -1.41 0.70; O 0.63 0.11 -1.51; O -1.54 0.47 -0.36; H(Y) 1.55 -0.17 0.58; C(X) 0.10 1.74 1.23; H -0.86 1.59 1.73; H 0.04 2.51 0.46; H 0.84 2.03 1.98; Si 1.91 -0.50 -2.29; O 2.97 1.00 2.47; H -1.13 1.09 3.83; O 3.40 -1.64 2.25", "rates": {"25 °C": {"log10_prefactor_per_s": 11.9, "log10_rate_once_there_per_s": -33.4, "log10_rate_at_1_bar_per_s": -44.7, "its_range_over_the_methods": [-46.2, -44.7], "free_energy_of_reaction_eV": -0.02}, "400 °C": {"log10_prefactor_per_s": 11.7, "log10_rate_once_there_per_s": -8.4, "log10_rate_at_1_bar_per_s": -16.2, "its_range_over_the_methods": [-16.8, -16.2], "free_energy_of_reaction_eV": -0.09}, "900 °C": {"log10_prefactor_per_s": 11.5, "log10_rate_once_there_per_s": 0.0, "log10_rate_at_1_bar_per_s": -6.5, "its_range_over_the_methods": [-6.9, -6.5], "free_energy_of_reaction_eV": -0.13}}}}, {"cell": 3, "atoms_M_and_X": [3, 43], "chosen_for": "being typical", "outcome": "The path has one saddle. The barrier counts from another minimum of the molecule's, which lies 0.02 eV under the path's start.", "over_the_free_gas_and_the_bare_film_eV": {"before the top": {"r²SCAN+rVV10": -0.08, "r²SCAN": -0.02, "rev-vdW-DF2": -0.1, "PBE0-D3(BJ)": -0.11}, "top": {"r²SCAN+rVV10": 2.96, "r²SCAN": 3.02, "rev-vdW-DF2": 2.94, "PBE0-D3(BJ)": 2.98}, "products": {"r²SCAN+rVV10": -0.04, "r²SCAN": -0.14, "rev-vdW-DF2": -0.03, "PBE0-D3(BJ)": -0.07}}, "barrier_eV": {"r²SCAN+rVV10": 3.04, "r²SCAN": 3.04, "rev-vdW-DF2": 3.04, "PBE0-D3(BJ)": 3.09}, "r²SCAN+rVV10": {"zero-point_energies_to_add_eV": {"before the top": 0.03, "top": 0.14, "products": 0.19}, "top's_imaginary_wavenumber_with_the_rest_of_the_film_held_per_cm": 1311, "bare_film": {"M's_neighbours_Å": "O 1.62, O 1.63, O 1.63, C 1.83", "X's_neighbours_Å": "H 1.09, H 1.09, H 1.09, Si 1.83", "angles_at_X_from_M_degrees": [110, 110, 112], "distances_Å": {"M–X": 1.83}, "Bader_charges": {"M": 3.16, "X": -0.74}, "gap_at_Γ_eV": {"r²SCAN+rVV10": 6.33, "PBE0-D3(BJ)": 7.82}}, "before the top": {"distances_Å": {"M–X": 1.83, "M–Y": 5.08, "Y–H": 0.75, "X–H": 4.14}, "Bader_charges": {"M": 3.16, "X": -0.76, "Y": 0.0, "H": 0.0}, "Y's_neighbours_Å": "H 0.75", "gap_at_Γ_eV": {"r²SCAN+rVV10": 6.37, "PBE0-D3(BJ)": 7.86}}, "top": {"distances_Å": {"M–X": 2.17, "M–Y": 1.66, "Y–H": 1.12, "X–H": 1.37}, "Bader_charges": {"M": 3.2, "X": -0.52, "Y": -0.5, "H": 0.1}, "other_bonds_changed": {"made": {"Si(M)–H(H)": 1}}, "gap_at_Γ_eV": {"r²SCAN+rVV10": 5.09, "PBE0-D3(BJ)": 6.41}}, "products": {"distances_Å": {"M–Y": 1.46}, "Bader_charges": {"M": 3.13, "Y": -0.66}, "Y's_neighbours_Å": "Si 1.46", "gap_at_Γ_eV": {"r²SCAN+rVV10": 6.38, "PBE0-D3(BJ)": 7.87}}, "atoms_about_M_at_the_top_Å": "Si(M) 0.00 0.00 0.00; H(H) -0.67 -1.37 -0.46; O -0.91 0.55 1.23; O 1.59 -0.29 0.19; H(Y) -0.24 -1.54 0.56; O 0.13 1.35 -0.95; C(X) -1.12 -0.85 -1.65; H -1.94 -0.14 -1.65; H -0.42 -0.67 -2.47; H -1.54 -1.86 -1.76; H 0.84 -3.56 -1.83", "rates": {"25 °C": {"log10_prefactor_per_s": 9.0, "log10_rate_once_there_per_s": -42.4, "log10_rate_at_1_bar_per_s": -44.6, "its_range_over_the_methods": [-45.6, -44.4], "free_energy_of_reaction_eV": 0.04}, "400 °C": {"log10_prefactor_per_s": 9.1, "log10_rate_once_there_per_s": -13.6, "log10_rate_at_1_bar_per_s": -16.1, "its_range_over_the_methods": [-16.5, -16.0], "free_energy_of_reaction_eV": 0.0}, "900 °C": {"log10_prefactor_per_s": 9.0, "log10_rate_once_there_per_s": -4.1, "log10_rate_at_1_bar_per_s": -6.4, "its_range_over_the_methods": [-6.7, -6.4], "free_energy_of_reaction_eV": 0.02}}}}, {"cell": 3, "atoms_M_and_X": [7, 28], "chosen_for": "being typical", "outcome": "The path has one saddle.", "over_the_free_gas_and_the_bare_film_eV": {"before the top": {"r²SCAN+rVV10": -0.08, "r²SCAN": -0.01, "rev-vdW-DF2": -0.08, "PBE0-D3(BJ)": -0.1}, "top": {"r²SCAN+rVV10": 3.01, "r²SCAN": 3.08, "rev-vdW-DF2": 3.0, "PBE0-D3(BJ)": 3.03}, "products": {"r²SCAN+rVV10": 0.01, "r²SCAN": -0.1, "rev-vdW-DF2": 0.03, "PBE0-D3(BJ)": -0.02}}, "barrier_eV": {"r²SCAN+rVV10": 3.08, "r²SCAN": 3.09, "rev-vdW-DF2": 3.08, "PBE0-D3(BJ)": 3.13}, "r²SCAN+rVV10": {"zero-point_energies_to_add_eV": {"before the top": 0.05, "top": 0.14, "products": 0.19}, "top's_imaginary_wavenumber_with_the_rest_of_the_film_held_per_cm": 1295, "bare_film": {"M's_neighbours_Å": "O 1.62, O 1.62, O 1.64, C 1.84", "X's_neighbours_Å": "H 1.09, H 1.09, H 1.10, Si 1.84", "angles_at_X_from_M_degrees": [111, 111, 111], "distances_Å": {"M–X": 1.84}, "Bader_charges": {"M": 3.15, "X": -0.76}, "gap_at_Γ_eV": {"r²SCAN+rVV10": 6.33, "PBE0-D3(BJ)": 7.82}}, "before the top": {"distances_Å": {"M–X": 1.84, "M–Y": 3.94, "Y–H": 0.75, "X–H": 3.25}, "Bader_charges": {"M": 3.15, "X": -0.74, "Y": -0.01, "H": 0.01}, "Y's_neighbours_Å": "H 0.75", "gap_at_Γ_eV": {"r²SCAN+rVV10": 6.36, "PBE0-D3(BJ)": 7.85}}, "top": {"distances_Å": {"M–X": 2.18, "M–Y": 1.67, "Y–H": 1.13, "X–H": 1.36}, "Bader_charges": {"M": 3.19, "X": -0.47, "Y": -0.51, "H": 0.1}, "other_bonds_changed": {"made": {"Si(M)–H(H)": 1}}, "gap_at_Γ_eV": {"r²SCAN+rVV10": 4.87, "PBE0-D3(BJ)": 6.17}}, "products": {"distances_Å": {"M–Y": 1.47}, "Bader_charges": {"M": 3.12, "Y": -0.66}, "Y's_neighbours_Å": "Si 1.47", "gap_at_Γ_eV": {"r²SCAN+rVV10": 6.37, "PBE0-D3(BJ)": 7.87}}, "atoms_about_M_at_the_top_Å": "Si(M) 0.00 0.00 0.00; H(H) 0.76 -1.41 -0.21; O 0.78 0.84 1.15; O -1.59 -0.30 0.21; O -0.10 1.18 -1.18; H(Y) 0.28 -1.43 0.81; C(X) 1.26 -1.06 -1.42; H 2.00 -0.27 -1.52; H 0.63 -1.13 -2.31; H 1.81 -2.01 -1.29; Si 1.79 0.45 2.37; O 1.10 -0.67 3.33", "rates": {"25 °C": {"log10_prefactor_per_s": 9.9, "log10_rate_once_there_per_s": -42.3, "log10_rate_at_1_bar_per_s": -45.5, "its_range_over_the_methods": [-46.7, -45.4], "free_energy_of_reaction_eV": 0.1}, "400 °C": {"log10_prefactor_per_s": 9.9, "log10_rate_once_there_per_s": -13.2, "log10_rate_at_1_bar_per_s": -16.6, "its_range_over_the_methods": [-17.1, -16.5], "free_energy_of_reaction_eV": 0.08}, "900 °C": {"log10_prefactor_per_s": 9.8, "log10_rate_once_there_per_s": -3.5, "log10_rate_at_1_bar_per_s": -6.8, "its_range_over_the_methods": [-7.1, -6.7], "free_energy_of_reaction_eV": 0.11}}}}], "run_times": ["r²SCAN+rVV10 relaxation of the film alone, in VASP, 3 runs (144 atoms): 348 to 541 s each on 16 vCPUs (AMD EPYC).", "a search for the reaction's paths with the learned potential PET-MAD and D3(BJ), 3 runs (146 atoms): 7,703 to 8,345 s each on 8 vCPUs (AMD EPYC).", "r²SCAN+rVV10 search for the saddle and its two sides, in VASP, with the learned potential PET-MAD choosing the steps, 6 runs (146 atoms): 2,347 to 4,921 s each on 16 vCPUs (AMD EPYC).", "r²SCAN+rVV10 relaxation of the products, in VASP, with the learned potential PET-MAD choosing the steps, 12 runs (141 atoms): 216 to 660 s each on 16 vCPUs (AMD EPYC, Intel Xeon).", "single points in r²SCAN+rVV10, then rev-vdW-DF2, then r²SCAN, then PBE0-D3(BJ), in VASP, 22 runs (2 to 146 atoms): 162 to 2,401 s each on 16 vCPUs (AMD EPYC, Intel Xeon).", "r²SCAN+rVV10 vibrations of the reacting atoms, by finite differences, in VASP, 24 runs (141 to 146 atoms): 702 to 3,472 s each on 16 vCPUs (AMD EPYC, Intel Xeon).", "r²SCAN+rVV10 single points with no spin, opposed spins and as a triplet, in VASP, 12 runs (141 to 146 atoms): 604 to 3,979 s each on 16 vCPUs (AMD EPYC, Intel Xeon).", "r²SCAN+rVV10 relaxation of the film once the gas is taken out, in VASP, with the learned potential PET-MAD choosing the steps, 6 runs (144 atoms): 168 to 631 s each on 16 vCPUs (AMD EPYC).", "r²SCAN+rVV10 relaxation and vibrations of the free gas, in VASP, 2 runs (2 to 5 atoms): 198 to 632 s each on 16 vCPUs (AMD EPYC, Intel Xeon)."]}